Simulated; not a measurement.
{"formula": "Ti2ZnGe3", "space_group": "Amm2", "property": "relaxed structure and formation energy", "method": {"name": "r²SCAN", "program": "dft", "known_error": "On alloys and other crystals with few anions or none in our tests, it missed measured formation enthalpies by 0.05 eV per atom and volumes by 1.5% on average. Its competing phases and elements may have used any of our builds. Put on one zero, their energies agreed within 0.13 meV per atom in nine of ten, but about one magnetic run in fifty ended in another state."}, "notes": ["A learned potential took the relaxation's first steps, and DFT finished it. No distortion of lower symmetry was looked for, except any that an order of spins or orbitals brings, so the crystal may be unstable against one.", "The hull is built from a list of measured and predicted phases of these elements, in the same method. Most of those were relaxed by a learned potential and then loosely by DFT, which in a few left the potential's cell as it was.", "In our tests the cohesive energies of 22 transition metals missed by 0.4 eV per atom on average, and a compound carries its elements' errors in proportion.", "The states at the Fermi level are averaged over about 0.1 eV.", "A label such as Ti1 counts that element's sites, in the structure's order.", "The formation energy is relative to ω-Ti (lower in r²SCAN than its usual form), hcp Zn and diamond Ge.", "Our list of phases has no other structure of this formula, so none was compared."], "structure": {"cell": {"a": 3.666, "b": 3.675, "c": 13.96}, "sites": [["Ti", "2a", 0, 0, 0], ["Ti", "2b", 0.5, 0, 0.1909], ["Zn", "2a", 0, 0, 0.3437], ["Ge", "2a", 0, 0, 0.6655], ["Ge", "2b", 0.5, 0, 0.5282], ["Ge", "2b", 0.5, 0, 0.8493]], "relaxed_in": "r²SCAN", "before_relaxation": {"source": "a calculated one, made by putting other elements into a structure from the Materials Project or the Crystallography Open Database and relaxing it with the learned potential PET-OMat", "space_group": "Amm2", "cell": {"a": 3.703, "b": 3.7, "c": 14.058}, "sites": [["Ti", "2a", 0, 0, 0], ["Ti", "2b", 0.5, 0, 0.1929], ["Zn", "2a", 0, 0, 0.3446], ["Ge", "2a", 0, 0, 0.6647], ["Ge", "2b", 0.5, 0, 0.5277], ["Ge", "2b", 0.5, 0, 0.8488]]}}, "values": {"formation_energy_eV_per_atom": -0.396, "energy_above_hull_meV_per_atom": 46, "cohesive_energy_eV_per_atom": 4.14, "band_gap_eV": 0.0, "states_at_fermi_level_per_eV_per_atom": 0.47, "unenhanced_sommerfeld_coefficient_mJ_per_K2_per_mol_of_atoms": 1.12, "density_g_per_cm3": 6.69, "volume_Å3_per_atom": 15.68, "magnetic_order": "none", "dimensions_of_bonding": 3, "is_polar": true, "nearest_neighbours_Å": {"Zn–Ge": 2.6, "Ti–Ge": 2.62}, "neighbours": {"Ti1": "8 Ge (4 at 2.63, 2 at 2.79 and 2 at 2.95 Å), 2 Zn at 2.85 Å and 2 Ti at 3.23 Å", "Ti2": "8 Ge (4 at 2.62, 2 at 2.88 and 2 at 2.92 Å), 2 Zn at 2.81 Å and 2 Ti at 3.23 Å", "Zn": "8 Ge (4 at 2.60, 2 at 3.09 and 2 at 3.16 Å) and 4 Ti (2 at 2.81 and 2 at 2.85 Å) [distorted cuboctahedron]", "Ge1": "6 Ti (4 at 2.62 and 2 at 2.95 Å), 2 Ge at 2.65 Å and 2 Zn at 3.09 Å", "Ge2": "6 Ti (4 at 2.63 and 2 at 2.92 Å), 4 Ge (2 at 2.65 and 2 at 3.10 Å) and 2 Zn at 3.16 Å [distorted cuboctahedron]", "Ge3": "4 Zn at 2.60 Å, 4 Ti (2 at 2.79 and 2 at 2.88 Å) and 4 Ge (2 at 3.10 and 2 at 3.15 Å) [distorted cuboctahedron]"}, "shortest_distances_of_other_pairs_Å": {"Zn–Zn": 3.67}, "lowest_mixture_of_other_formulas": [{"formula": "Ti5Ge4", "space_group": "Pnma", "share_of_atoms": 0.6, "formation_energy_eV_per_atom": -0.737, "structure_is_from": "the Materials Project"}, {"formula": "Ge", "share_of_atoms": 0.233}, {"formula": "Zn", "share_of_atoms": 0.167}], "energy_above_that_mixture_meV_per_atom": 46}, "notes_on_the_results": {"notes": ["No lower state came from starting with parallel or opposed spins."]}, "run_times": {"relaxation_and_ground_state": ["The learned potential PET-MAD, first guess at the structure, which DFT may not use (6 atoms): 14 s on 4 vCPUs (AMD EPYC).", "r²SCAN single point, 11 runs: from 9 s (6 atoms, 384 k-points, light settings) to 40 s (12 atoms, 192 k-points, spin-polarised, light settings) on 4 vCPUs, summing to 4.0 min.", "r²SCAN relaxation, 2 runs (6 atoms): 54 s (1,080 k-points, 3 steps) and 79 s (400 k-points, 6 steps) on 4 vCPUs.", "r²SCAN single point with band energies (6 atoms, 512 k-points, bands at 369 k-points): 22 s on 4 vCPUs (Intel Xeon 6975P-C).", "Together these used 27 vCPU-minutes."]}}